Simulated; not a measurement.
{"formula": "ZrP", "space_group": "Fm-3m", "property": "Bader charges", "method": {"name": "r²SCAN, with Bader's analysis of the density", "program": "our DFT code", "known_error": "In our tests on over 100 crystals, our DFT code's and VASP's mean charges of an element differed by 0.01 e in the median, and by about 0.3 e at most, in perchlorates, where our DFT code's match a calculation with all the electrons."}, "notes": ["A Bader charge is not an oxidation state: in a salt it's usually smaller, and in an alloy it also counts how the atoms share the space.", "Our own script averages the atoms' charges, and gives any maximum of the density on a bond between two like atoms of a non-metal or metalloid to those atoms.", "Electrons between the atoms, as in an electride, count as an atom's unless the density has a maximum there.", "The remaining notes are on the crystal's structure and ground state.", "A real form can lie above another if it is made at high pressure or temperature. DFT can also misrank two forms, as r²SCAN puts rutile above anatase, and hcp Co above bcc."], "caution": "The crystal's structure or ground state is in some doubt; see the notes after the results.", "values": {"mean_charges_e": {"Zr": 1.75, "P": -1.75}, "mean_basin_volumes_Å3": {"Zr": 13.6, "P": 23.5}}, "structure": {"cell": {"a": 5.292}, "sites": [["Zr", "4a", 0, 0, 0], ["P", "4b", 0.5, 0.5, 0.5]], "relaxed_in": "r²SCAN", "starting_structure": "a calculated one from the Materials Project"}, "ground_state": {"method": "r²SCAN", "program": "our DFT code", "energy_above_hull_meV_per_atom": 44, "magnetic_order": "none"}, "notes_on_the_results": {"notes": ["The remaining notes are on the crystal's structure and ground state.", "The crystal lies 44 meV per atom above another structure of this formula, one from the Materials Project in space group P6_3/mmc."]}, "run_times": {"this_property": ["Our DFT code, r²SCAN single point with Bader charges (2 atoms, 18×18×18 k-mesh): 4 s on 4 vCPUs (AMD EPYC)."]}}